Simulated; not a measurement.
{"series": "A radical breaks one of a surface atom's bonds (the etchant: H; the surface: Si(111), with one H on each top Si atom; the site: 1; the bond: to *Si (a back bond); the atom's bonds to the solid: 1; the atom that the radical attacks: the reacting one; the added atom: Ge)", "what_changes": "the atom's end groups", "about": "These values are gathered from the members' own records, and the series may have further members that aren't given here. A pair of members is compared in the methods that have both. The methods disagree on it if two put it in opposite orders, each by more than any stated margin, and it's otherwise too close to tell if one is within that margin. Signs are counted likewise. A percentage is null where the mean size is within the margin. Agreement between methods doesn't show that they're right.", "quantities": [{"quantity": "the largest rise on the whole way from the reactants to the products, any desorption included, in eV"}, {"quantity": "the reaction energy, in eV", "methods_and_checks": [{"for": ["(OH)₃", "F₃", "H(OH)₂", "H₂(OH)", "H₂Cl", "H₂F", "H₃"], "about": "Plane-wave PAW DFT on slabs in VASP 6.6.1, with no zero-point terms. A learned potential proposed the structures, r²SCAN+rVV10 converged them, and any other method is a single point on those. For five abstractions of H from silanes and germane by H or Br atoms in the gas, whose measured activation energies are 0.03 to 0.22 eV, r²SCAN+rVV10 and HSE06-D3(BJ) gave no barrier, and CCSD(T) on r²SCAN+rVV10's paths was 67% too low, so all missed our mark. The highest step of one atom's removal didn't predict the measured activation energies of eight whole etches of Si and SiO₂, and missed our mark. Three of those, all by halogens or their atoms, had a stage for which no path to a stable product was found, and the other five were off by 0.8 eV on average (about 80%). These checks, and any counts of repeated searches, are from calculations in our DFT code, another code. The quickest 26 of 28 steps that were searched afresh in both codes had the same sort of outcome, though in one a search found only a part of the path. Their r²SCAN+rVV10 barriers and other energies differed by a mean 0.018 eV (under 2%), and by at most 0.05 eV but for two reaction energies (0.13 and 0.28 eV), whose searches probably found different products. The other 2 weren't compared. RPBE has no dispersion term, so can put a state that dispersion binds, as it does a large adsorbed molecule, far too high. The methods' agreement is therefore also counted without it. A value “on a cluster” is a hybrid's on the slab, corrected to the named method on a cluster that is cut from it, and so isn't independent of that hybrid's."}, {"for": ["HCl₂", "HF₂"], "about": "Plane-wave PAW DFT on slabs in VASP 6.6.1, with no zero-point terms. A learned potential proposed the structures, r²SCAN+rVV10 converged them, and any other method is a single point on those. For five abstractions of H from silanes and germane by H or Br atoms in the gas, whose measured activation energies are 0.03 to 0.22 eV, r²SCAN+rVV10 and HSE06-D3(BJ) gave no barrier, and CCSD(T) on r²SCAN+rVV10's paths was 67% too low, so all missed our mark. The highest step of one atom's removal didn't predict the measured activation energies of eight whole etches of Si and SiO₂, and missed our mark. Three of those, all by halogens or their atoms, had a stage for which no path to a stable product was found, and the other five were off by 0.8 eV on average (about 80%). These checks, and any counts of repeated searches, are from calculations in our DFT code, another code. The quickest 26 of 28 steps that were searched afresh in both codes had the same sort of outcome, though in one a search found only a part of the path. Their r²SCAN+rVV10 barriers and other energies differed by a mean 0.018 eV (under 2%), and by at most 0.05 eV but for two reaction energies (0.13 and 0.28 eV), whose searches probably found different products. The other 2 weren't compared. RPBE has no dispersion term, so can put a state that dispersion binds, as it does a large adsorbed molecule, far too high. The methods' agreement is therefore also counted without it."}], "members": [{"member": "(OH)₃", "note": "Its own record lists a doubt.", "r²SCAN+rVV10": -0.65, "CCSD(T) on a cluster": -0.63, "HSE06-D3(BJ)": -0.52, "rev-vdW-DF2": -0.71, "RPBE": -1.19, "ωB97M-V on a cluster": -0.59}, {"member": "F₃", "note": "Its own record lists a doubt.", "r²SCAN+rVV10": -0.56, "CCSD(T) on a cluster": -0.6, "HSE06-D3(BJ)": -0.47, "rev-vdW-DF2": -0.63, "RPBE": -0.97, "ωB97M-V on a cluster": -0.52}, {"member": "H(OH)₂", "note": "Its own record lists a doubt.", "r²SCAN+rVV10": -0.73, "CCSD(T) on a cluster": -0.71, "HSE06-D3(BJ)": -0.6, "rev-vdW-DF2": -0.8, "RPBE": -1.22, "ωB97M-V on a cluster": -0.68}, {"member": "HCl₂", "note": "Its own record lists a doubt.", "r²SCAN+rVV10": -0.66, "HSE06-D3(BJ)": -0.44, "rev-vdW-DF2": -0.69, "RPBE": -1.25}, {"member": "HF₂", "note": "Its own record lists a doubt.", "r²SCAN+rVV10": -0.72, "HSE06-D3(BJ)": -0.61, "rev-vdW-DF2": -0.79, "RPBE": -1.12}, {"member": "H₂(OH)", "note": "Its own record lists a doubt. A search for the etchant's first reaction there has a record of its own.", "r²SCAN+rVV10": -0.79, "CCSD(T) on a cluster": -0.76, "HSE06-D3(BJ)": -0.64, "rev-vdW-DF2": -0.86, "RPBE": -1.2, "ωB97M-V on a cluster": -0.73}, {"member": "H₂Cl", "note": "Its own record lists a doubt.", "r²SCAN+rVV10": -0.76, "CCSD(T) on a cluster": -0.68, "HSE06-D3(BJ)": -0.56, "rev-vdW-DF2": -0.8, "RPBE": -1.21, "ωB97M-V on a cluster": -0.66}, {"member": "H₂F", "note": "Its own record lists a doubt.", "r²SCAN+rVV10": -0.8, "CCSD(T) on a cluster": -0.78, "HSE06-D3(BJ)": -0.66, "rev-vdW-DF2": -0.87, "RPBE": -1.17, "ωB97M-V on a cluster": -0.74}, {"member": "H₃", "note": "Its own record lists a doubt.", "r²SCAN+rVV10": -0.83, "CCSD(T) on a cluster": -0.78, "HSE06-D3(BJ)": -0.66, "rev-vdW-DF2": -0.89, "RPBE": -1.17, "ωB97M-V on a cluster": -0.75}], "agreement": {"margin": 0.03, "all methods but CCSD(T) on a cluster and RPBE and ωB97M-V on a cluster": {"on_each_member's_sign": {"agree": 9, "disagree": 0}, "on_each_pair's_order": {"agree": 26, "disagree": 1, "too_close_to_tell": 9}}, "all methods": {"on_each_member's_sign": {"agree": 9, "disagree": 0}, "on_each_pair's_order": {"agree": 8, "disagree": 12, "too_close_to_tell": 16}}, "HSE06-D3(BJ) against r²SCAN+rVV10": {"on_each_member's_sign": {"agree": 9, "disagree": 0}, "on_each_pair's_order": {"agree": 26, "disagree": 1, "too_close_to_tell": 9}, "mean_difference": 0.149, "mean_absolute_difference_as_percent_of_the_mean_size": 20.6, "mean_absolute_difference_in_changes_between_members_as_percent_of_their_mean_size": 48.6}, "rev-vdW-DF2 against r²SCAN+rVV10": {"on_each_member's_sign": {"agree": 9, "disagree": 0}, "on_each_pair's_order": {"agree": 28, "disagree": 0, "too_close_to_tell": 8}, "mean_difference": -0.06, "mean_absolute_difference_as_percent_of_the_mean_size": 8.3, "mean_absolute_difference_in_changes_between_members_as_percent_of_their_mean_size": 15.3}, "RPBE against r²SCAN+rVV10": {"on_each_member's_sign": {"agree": 9, "disagree": 0}, "on_each_pair's_order": {"agree": 12, "disagree": 10, "too_close_to_tell": 14}, "mean_difference": -0.444, "mean_absolute_difference_as_percent_of_the_mean_size": 61.5, "mean_absolute_difference_in_changes_between_members_as_percent_of_their_mean_size": 94.5}, "CCSD(T) on a cluster against r²SCAN+rVV10": {"on_each_member's_sign": {"agree": 7, "disagree": 0}, "on_each_pair's_order": {"agree": 15, "disagree": 0, "too_close_to_tell": 6}, "mean_difference": 0.0257, "mean_absolute_difference_as_percent_of_the_mean_size": 5.1, "mean_absolute_difference_in_changes_between_members_as_percent_of_their_mean_size": 36.8}, "ωB97M-V on a cluster against r²SCAN+rVV10": {"on_each_member's_sign": {"agree": 7, "disagree": 0}, "on_each_pair's_order": {"agree": 16, "disagree": 0, "too_close_to_tell": 5}, "mean_difference": 0.0643, "mean_absolute_difference_as_percent_of_the_mean_size": 8.8, "mean_absolute_difference_in_changes_between_members_as_percent_of_their_mean_size": 20.5}}}, {"quantity": "the adsorption energy, in eV", "methods_and_checks": [{"for": ["HCl₂"], "about": "Plane-wave PAW DFT on slabs in VASP 6.6.1, with no zero-point terms. A learned potential proposed the structures, r²SCAN+rVV10 converged them, and any other method is a single point on those. For five abstractions of H from silanes and germane by H or Br atoms in the gas, whose measured activation energies are 0.03 to 0.22 eV, r²SCAN+rVV10 and HSE06-D3(BJ) gave no barrier, and CCSD(T) on r²SCAN+rVV10's paths was 67% too low, so all missed our mark. The highest step of one atom's removal didn't predict the measured activation energies of eight whole etches of Si and SiO₂, and missed our mark. Three of those, all by halogens or their atoms, had a stage for which no path to a stable product was found, and the other five were off by 0.8 eV on average (about 80%). These checks, and any counts of repeated searches, are from calculations in our DFT code, another code. The quickest 26 of 28 steps that were searched afresh in both codes had the same sort of outcome, though in one a search found only a part of the path. Their r²SCAN+rVV10 barriers and other energies differed by a mean 0.018 eV (under 2%), and by at most 0.05 eV but for two reaction energies (0.13 and 0.28 eV), whose searches probably found different products. The other 2 weren't compared. RPBE has no dispersion term, so can put a state that dispersion binds, as it does a large adsorbed molecule, far too high. The methods' agreement is therefore also counted without it."}, {"for": ["H₂(OH)", "H₂F", "H₃"], "about": "Plane-wave PAW DFT on slabs in VASP 6.6.1, with no zero-point terms. A learned potential proposed the structures, r²SCAN+rVV10 converged them, and any other method is a single point on those. For five abstractions of H from silanes and germane by H or Br atoms in the gas, whose measured activation energies are 0.03 to 0.22 eV, r²SCAN+rVV10 and HSE06-D3(BJ) gave no barrier, and CCSD(T) on r²SCAN+rVV10's paths was 67% too low, so all missed our mark. The highest step of one atom's removal didn't predict the measured activation energies of eight whole etches of Si and SiO₂, and missed our mark. Three of those, all by halogens or their atoms, had a stage for which no path to a stable product was found, and the other five were off by 0.8 eV on average (about 80%). These checks, and any counts of repeated searches, are from calculations in our DFT code, another code. The quickest 26 of 28 steps that were searched afresh in both codes had the same sort of outcome, though in one a search found only a part of the path. Their r²SCAN+rVV10 barriers and other energies differed by a mean 0.018 eV (under 2%), and by at most 0.05 eV but for two reaction energies (0.13 and 0.28 eV), whose searches probably found different products. The other 2 weren't compared. RPBE has no dispersion term, so can put a state that dispersion binds, as it does a large adsorbed molecule, far too high. The methods' agreement is therefore also counted without it. A value “on a cluster” is a hybrid's on the slab, corrected to the named method on a cluster that is cut from it, and so isn't independent of that hybrid's."}], "members": [{"member": "HCl₂", "note": "Its own record lists a doubt.", "r²SCAN+rVV10": -0.05, "HSE06-D3(BJ)": -0.02, "rev-vdW-DF2": -0.05, "RPBE": 0.05}, {"member": "H₂(OH)", "note": "Its own record lists a doubt. A search for the etchant's first reaction there has a record of its own.", "r²SCAN+rVV10": -0.1, "CCSD(T) on a cluster": -0.01, "HSE06-D3(BJ)": -0.02, "rev-vdW-DF2": -0.08, "RPBE": 0.12, "ωB97M-V on a cluster": 0.02}, {"member": "H₂F", "note": "Its own record lists a doubt.", "r²SCAN+rVV10": -0.04, "CCSD(T) on a cluster": 0.0, "HSE06-D3(BJ)": -0.01, "rev-vdW-DF2": -0.04, "RPBE": 0.02, "ωB97M-V on a cluster": 0.02}, {"member": "H₃", "note": "Its own record lists a doubt.", "r²SCAN+rVV10": -0.06, "CCSD(T) on a cluster": 0.05, "HSE06-D3(BJ)": 0.01, "rev-vdW-DF2": -0.06, "RPBE": 0.07, "ωB97M-V on a cluster": 0.08}], "agreement": {"margin": 0.03, "all methods but RPBE and CCSD(T) on a cluster and ωB97M-V on a cluster": {"on_each_member's_sign": {"agree": 0, "disagree": 0, "too_close_to_tell": 4}, "on_each_pair's_order": {"agree": 0, "disagree": 0, "too_close_to_tell": 6}}, "all methods": {"on_each_member's_sign": {"agree": 0, "disagree": 3, "too_close_to_tell": 1}, "on_each_pair's_order": {"agree": 0, "disagree": 3, "too_close_to_tell": 3}}, "HSE06-D3(BJ) against r²SCAN+rVV10": {"on_each_member's_sign": {"agree": 0, "disagree": 0, "too_close_to_tell": 4}, "on_each_pair's_order": {"agree": 0, "disagree": 0, "too_close_to_tell": 6}, "mean_difference": 0.0525, "mean_absolute_difference_as_percent_of_the_mean_size": 84.0, "mean_absolute_difference_in_changes_between_members_as_percent_of_their_mean_size": 100.0}, "rev-vdW-DF2 against r²SCAN+rVV10": {"on_each_member's_sign": {"agree": 4, "disagree": 0}, "on_each_pair's_order": {"agree": 1, "disagree": 0, "too_close_to_tell": 5}, "mean_difference": 0.005, "mean_absolute_difference_as_percent_of_the_mean_size": 8.0, "mean_absolute_difference_in_changes_between_members_as_percent_of_their_mean_size": 31.6}, "RPBE against r²SCAN+rVV10": {"on_each_member's_sign": {"agree": 0, "disagree": 3, "too_close_to_tell": 1}, "on_each_pair's_order": {"agree": 0, "disagree": 3, "too_close_to_tell": 3}, "mean_difference": 0.128, "mean_absolute_difference_as_percent_of_the_mean_size": 204.0, "mean_absolute_difference_in_changes_between_members_as_percent_of_their_mean_size": 268.4}, "CCSD(T) on a cluster against r²SCAN+rVV10": {"on_each_member's_sign": {"agree": 0, "disagree": 1, "too_close_to_tell": 2}, "on_each_pair's_order": {"agree": 1, "disagree": 0, "too_close_to_tell": 2}, "mean_difference": 0.08, "mean_absolute_difference_as_percent_of_the_mean_size": 120.0, "mean_absolute_difference_in_changes_between_members_as_percent_of_their_mean_size": 116.7}, "ωB97M-V on a cluster against r²SCAN+rVV10": {"on_each_member's_sign": {"agree": 0, "disagree": 1, "too_close_to_tell": 2}, "on_each_pair's_order": {"agree": 1, "disagree": 0, "too_close_to_tell": 2}, "mean_difference": 0.107, "mean_absolute_difference_as_percent_of_the_mean_size": 160.0, "mean_absolute_difference_in_changes_between_members_as_percent_of_their_mean_size": 133.3}}}]}